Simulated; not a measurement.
{"formula": "Ho3Ru2Ge3", "space_group": "Cmcm", "property": "electric field gradients and quadrupole couplings", "method": {"name": "r²SCAN", "program": "our DFT code", "known_error": "In our tests on 74 crystals, 83 quadrupole couplings of various elements lay typically 10% from the measured ones, and within 25% four times in five, though small ones can be far off."}, "notes": ["The gradients are for atoms at rest. Vzz is the tensor's principal value of largest size. A coupling is the size of eQVzz/h, for the isotope's tabulated quadrupole moment Q (Stone, IAEA, INDC(NDS)-0833, 2021). A site's number counts its element's sites in the structure's order.", "In our tests on five metals of lanthanides with 4f in the core, each relaxed in both codes, our DFT code's and VASP's gradients at atoms other than the lanthanide and Pt differed by up to a quarter, and small ones and their asymmetries by more.", "Any hyperfine field from the 4f moments of Ho is left out.", "The remaining notes are on the crystal's structure and ground state.", "Ho is calculated as trivalent, with its 4f electrons held in the core, so their moment and levels are left out. Its PAW file is pslibrary's, regenerated with an added f projector that was set by agreement with VASP."], "caution": "Some of these results are doubtful; see the notes after them.", "structure": {"cell": {"a": 4.23, "b": 10.752, "c": 13.846}, "sites": [["Ho", "4c", 0, 0.1468, 0.25], ["Ho", "8f", 0, 0.4209, 0.1125], ["Ru", "8f", 0, 0.2866, 0.5822], ["Ge", "4c", 0, 0.8362, 0.25], ["Ge", "8f", 0, 0.1164, 0.0406]], "relaxed_in": "r²SCAN", "starting_structure": "a calculated one from the Materials Project"}, "values": {"sites": {"Ho1": {"Vzz_1e21_V_per_m2": null}, "Ho2": {"Vzz_1e21_V_per_m2": null}, "Ru": {"Vzz_1e21_V_per_m2": -5.91, "asymmetry": 0.53, "isotope": "101Ru", "quadrupole_coupling_size_MHz": 65.7, "highest_NQR_line_MHz": 18.8}, "Ge1": {"Vzz_1e21_V_per_m2": -3.63, "asymmetry": 0.55, "Vzz_axis": "along a", "isotope": "73Ge", "quadrupole_coupling_size_MHz": 17.2, "highest_NQR_line_MHz": 2.8}, "Ge2": {"Vzz_1e21_V_per_m2": -7.94, "asymmetry": 0.94, "Vzz_axis": "along a", "isotope": "73Ge", "quadrupole_coupling_size_MHz": 37.6, "highest_NQR_line_MHz": 5.8}}}, "ground_state": {"method": "r²SCAN", "program": "our DFT code", "energy_above_hull_meV_per_atom": 12, "magnetic_order_without_4f_moments": "none"}, "notes_on_the_results": {"notes": ["In 10²¹ V/m², Vzz comes out as +13.1 (asymmetry 0.92) at Ho1 and −8.34 (asymmetry 0.51) at Ho2. That isn't given as a value, since the 4f electrons are frozen as a round shell, which leaves out their own gradient.", "By Löwdin's projections, Ge1's p orbital along the axis of Vzz holds 1.11 electrons, and the two across it 1.07 each on average; Ge2's p orbital along the axis of Vzz holds 1.04 electrons, and the two across it 0.96 each on average. These counts move charge from anions to cations, so they compare only between sites with like neighbours, and to about 0.03 electron. In our tests an imbalance of under 0.2 electron followed the gradient poorly.", "At Ru, a coarser mesh of k-points may change the gradient by up to a quarter, or by 0.04 × 10²¹ V/m² where it is small.", "Where the asymmetry is near 1, Vzz's sign and axis say little."]}, "run_times": {"this_property": ["Our DFT code, r²SCAN single point with electric field gradients, 2 runs (16 atoms): 26 s (288 k-points) and 40 s (648 k-points) on 16 vCPUs.", "Our DFT code, r²SCAN single point (16 atoms, 288 k-points): 26 s on 16 vCPUs (AMD EPYC).", "Together these used 25 vCPU-minutes."]}}